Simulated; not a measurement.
{"formula": "Ni3PdAl4", "space_group": "P4/mmm", "property": "relaxed structure and formation energy", "method": {"name": "r²SCAN", "program": "dft", "known_error": "On alloys and other crystals with few anions or none in our tests, it missed measured formation enthalpies by 0.05 eV per atom and volumes by 1.5% on average. Its competing phases and elements may have used any of our builds. Put on one zero, their energies agreed within 0.13 meV per atom in nine of ten, but about one magnetic run in fifty ended in another state."}, "notes": ["A learned potential took the relaxation's first steps, and DFT finished it. No distortion of lower symmetry was looked for, except any that an order of spins or orbitals brings, so the crystal may be unstable against one.", "The hull is built from a list of measured and predicted phases of these elements, in the same method. Most of those were relaxed by a learned potential and then loosely by DFT, which in a few left the potential's cell as it was.", "In our tests the cohesive energies of 22 transition metals missed by 0.4 eV per atom on average, and a compound carries its elements' errors in proportion.", "The states at the Fermi level are averaged over about 0.1 eV.", "A label such as Ni1 counts that element's sites, in the structure's order.", "The formation energy is relative to ferromagnetic fcc Ni, fcc Pd (ferromagnetic in r²SCAN, unlike the real metal; the moments lower that metal by about 10 meV per Pd atom) and fcc Al.", "Our list of phases has no other structure of this formula, so none was compared."], "values": {"formation_energy_eV_per_atom": -0.706, "energy_above_hull_meV_per_atom": 33, "cohesive_energy_eV_per_atom": 4.76, "band_gap_eV": 0.0, "states_at_fermi_level_per_eV_per_atom": 0.37, "unenhanced_sommerfeld_coefficient_mJ_per_K2_per_mol_of_atoms": 0.88, "density_g_per_cm3": 6.54, "volume_Å3_per_atom": 12.4, "magnetic_order": "none", "dimensions_of_bonding": 3, "is_polar": false, "nearest_neighbours_Å": {"Ni–Al": 2.49, "Pd–Al": 2.56}, "neighbours": {"Ni1": "8 Al at 2.49 Å and 6 Ni (4 at 2.91 and 2 at 2.94 Å)", "Ni2": "8 Al at 2.56 Å, 4 Pd at 2.91 Å and 2 Ni at 2.94 Å", "Ni3": "8 Al at 2.49 Å, 4 Ni at 2.91 Å and 2 Pd at 2.94 Å", "Pd": "8 Al at 2.56 Å and 6 Ni (4 at 2.91 and 2 at 2.94 Å)", "Al": "6 Ni (4 at 2.49 and 2 at 2.56 Å), 2 Pd at 2.56 Å and 5 Al (1 at 2.81 and 4 at 2.91 Å)"}, "lowest_mixture_of_other_formulas": [{"formula": "NiAl", "space_group": "Pm-3m", "share_of_atoms": 0.75, "formation_energy_eV_per_atom": -0.676, "structure_is_from": "the Materials Project"}, {"formula": "PdAl", "space_group": "P2_13", "share_of_atoms": 0.25, "formation_energy_eV_per_atom": -0.926, "structure_is_from": "the Materials Project"}], "energy_above_that_mixture_meV_per_atom": 33}, "structure": {"cell": {"a": 4.11, "c": 5.872}, "sites": [["Ni", "1a", 0, 0, 0], ["Ni", "1b", 0, 0, 0.5], ["Ni", "1c", 0.5, 0.5, 0], ["Pd", "1d", 0.5, 0.5, 0.5], ["Al", "4i", 0, 0.5, 0.2392]], "relaxed_in": "r²SCAN", "before_relaxation": {"source": "a calculated one from the Alexandria database", "space_group": "P4/mmm", "cell": {"a": 4.123, "c": 6}, "sites": [["Ni", "1a", 0, 0, 0], ["Ni", "1b", 0, 0, 0.5], ["Ni", "1c", 0.5, 0.5, 0], ["Pd", "1d", 0.5, 0.5, 0.5], ["Al", "4i", 0, 0.5, 0.2387]]}}, "notes_on_the_results": {"notes": ["The relaxed crystal is itself among the listed phases, one from Alexandria.", "No lower state came from starting with parallel or opposed spins."]}, "run_times": {"relaxation_and_ground_state": ["The learned potential PET-OMat, first guess at the structure, which DFT may not use (8 atoms): 9 s on 4 vCPUs (Intel Xeon).", "r²SCAN single point, 11 runs: from 7 s (8 atoms, 288 k-points, spin-polarised, light settings) to 24 s (16 atoms, 144 k-points, spin-polarised, light settings) on 4 vCPUs (AMD EPYC), summing to 2.2 min.", "r²SCAN relaxation (8 atoms, 392 k-points, 7 steps): 15 s on 4 vCPUs (AMD EPYC).", "r²SCAN relaxation (8 atoms, 864 k-points, 4 steps): 9 s on 16 vCPUs (AMD EPYC).", "r²SCAN single point with band energies (8 atoms, 490 k-points, bands at 209 k-points): 12 s on 4 vCPUs (AMD EPYC).", "Together these used 14 vCPU-minutes."]}}